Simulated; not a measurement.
{"formula": "VWP2", "space_group": "P-3m1", "property": "electric field gradients and quadrupole couplings", "method": {"name": "r²SCAN", "program": "dft", "known_error": "In our tests on 74 crystals, 83 quadrupole couplings of various elements lay typically 10% from the measured ones, and within 25% four times in five, though small ones can be far off."}, "notes": ["The gradients are for atoms at rest. Vzz is the tensor's principal value of largest size. A coupling is the size of eQVzz/h, for the isotope's tabulated quadrupole moment Q (Stone, IAEA, INDC(NDS)-0833, 2021).", "Spin–orbit coupling is left out, which can move the gradients at and beside W. In our tests it moved some heavy elements' by next to nothing, and Bi's in Bi₂Se₃ by over half.", "We haven't compared a gradient at W with measurement, so the known error doesn't cover it."], "caution": "Some of these results are doubtful; see the notes after them.", "structure": {"cell": {"a": 3.175, "c": 6.326}, "sites": [["V", "1a", 0, 0, 0], ["W", "1b", 0, 0, 0.5], ["P", "2d", "1/3", "2/3", 0.2406]], "relaxed_in": "r²SCAN", "starting_structure": "a calculated one from the Alexandria database"}, "values": {"sites": {"V": {"Vzz_1e21_V_per_m2": -1.24, "asymmetry": 0.0, "Vzz_axis": "along c", "isotope": "51V", "quadrupole_coupling_size_MHz": 1.56, "highest_NQR_line_MHz": 0.334}, "W": {"Vzz_1e21_V_per_m2": -10.6, "asymmetry": 0.0}, "P": {"Vzz_1e21_V_per_m2": -1.5, "asymmetry": 0.0}}}, "ground_state": {"method": "r²SCAN", "program": "dft", "energy_above_hull_meV_per_atom": 41, "magnetic_order": "none"}, "notes_on_the_results": {"notes": ["By Löwdin's projections, V's d orbitals hold 4.16 electrons, and dxy + dx²−y² − (dxz + dyz)/2 − dz² is −0.01, with z along the axis of Vzz. These counts move charge from anions to cations, so they compare only between sites with like neighbours, and to about 0.03 electron. A positive imbalance makes Vzz more positive, but uneven p orbitals, which aren't counted, often outweigh it.", "At W and P, a coarser mesh of k-points may change the gradient by up to a quarter, or by 0.04 × 10²¹ V/m² where it is small.", "The remaining notes are on the crystal's structure and ground state.", "The crystal lies 41 meV per atom above another structure of this formula, one from our own calculations in space group P6_3/mmc."]}, "run_times": {"this_property": ["r²SCAN single point with electric field gradients, 2 runs (4 atoms): 9 s (8,775 k-points) and 16 s (22,050 k-points) on 16 vCPUs (AMD EPYC).", "r²SCAN single point (4 atoms, 4,356 k-points): 16 s on 4 vCPUs (AMD EPYC).", "Together these used 7.7 vCPU-minutes."]}}